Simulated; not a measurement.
{"formula": "Ba4As3", "space_group": "I-43d", "property": "a calculation that gave no result", "of": {"calculation": "magnetocrystalline anisotropy", "settings": {"functional": "r2SCAN", "self-consistent": false}}, "method": {"name": "magnetocrystalline anisotropy, for the crystal as relaxed in r²SCAN+rVV10", "program": "dft"}, "caution": "The crystal's structure or ground state is in some doubt; see the notes after the results.", "structure": {"cell": {"a": 9.913}, "sites": [["Ba", "16c", 0.0712, 0.0712, 0.0712], ["As", "12a", 0.375, 0, 0.25]], "relaxed_in": "r²SCAN+rVV10", "starting_structure": "a calculated one from the Materials Project"}, "ground_state": {"method": "r²SCAN+rVV10", "program": "dft", "energy_above_hull_meV_per_atom": 42, "magnetic_order": "ferromagnetic", "kind_of_order_is_decided_in_this_method": false}, "notes_on_the_results": {"notes": ["No orbital moments are given, since in r²SCAN the moments shrink to 0.09 μB or less, from 0.08 in the ground state. By its cubic symmetry the crystal has no anisotropy of second order.", "The remaining notes are on the crystal's structure and ground state.", "DFT often gives a metal weak moments that the real one lacks, so this one's may not be real."]}, "run_times": {"this_calculation": ["r²SCAN single point with force-theorem magnetic anisotropy (14 atoms, 5×5×5 k-mesh, spin-polarised): 2.4 min on 16 vCPUs (Intel Xeon)."]}}